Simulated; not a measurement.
{"formula": "Ba5Mn3O12F", "space_group": "P6_3/m", "property": "band gap and magnetic moments under pressure", "method": {"name": "r²SCAN+U (U = 1.7 eV on Mn), from cells of slightly less and more volume with the shape and atoms relaxed, at 0 K", "program": "dft", "known_error": "In our tests of r²SCAN on nine mostly stiff crystals without moments, the gap's dE/d ln V was on average 1.0 eV from the measured one and its dE/dP 7 meV per GPa, though a soft crystal's error per GPa can be many times that, and those tests say nothing of a magnet's slopes."}, "notes": ["The remaining notes are on the crystal's structure and ground state.", "In our tests on oxides, the gap in r²SCAN with a U missed measured ones by 0.5 eV on average, and was about as often too wide as too narrow.", "r²SCAN+U can choose the wrong magnetic order, or give one to a crystal that really has none."], "caution": "Some of these results are doubtful; see the notes after them.", "values": {"gap_slope_with_pressure_meV_per_GPa": null, "gap_slope_with_log_volume_eV": null, "least_direct_gap_slope_with_log_volume_eV": null, "log_moment_slope_with_log_volume": null, "hydrostatic_bulk_modulus_GPa": null}, "structure": {"cell": {"a": 10.307, "c": 7.691}, "sites": [["Ba", "4f", "1/3", "2/3", 0.0026], ["Ba", "6h", 0.2383, 0.012, 0.25], ["Mn", "6h", 0.0281, 0.6261, 0.25], ["O", "6h", 0.1144, 0.5231, 0.25], ["O", "6h", 0.4773, 0.3166, 0.25], ["O", "12i", 0.0897, 0.7414, 0.0761], ["F", "2b", 0, 0, 0]], "relaxed_in": "r²SCAN+U (U = 1.7 eV on Mn)", "starting_structure": "a calculated one from the Materials Project"}, "ground_state": {"method": "r²SCAN+U", "program": "dft", "energy_above_hull_meV_per_atom": 15, "band_gap_eV": 2.21, "magnetic_order": "ferrimagnetic", "kind_of_order_is_decided_in_this_method": false}, "notes_on_the_results": {"notes": ["Under pressure the structure rearranges, with atoms moving by up to 0.31 Å, so the numbers that follow may be far off, and don't count as results. With 2% less and more volume (steps of 0.02 in ln V), and the shape and atoms relaxed, in the same magnetic order, the pressure changes by +1.29 and −0.83 GPa, which is a bulk modulus of 52.9 GPa. Each 1% of volume changes a by 0.34% and c by 0.31%. The r²SCAN+U gap changes by +2 meV when squeezed and by −23 meV when stretched. Those make no single slope. The squeezed side alone gives a dE/d ln V of −0.10 eV and the stretched side −1.15, and neither counts as a result. The least direct gap changes by +4 meV when squeezed and by −21 meV when stretched. Those make no single slope. The squeezed side alone gives a dE/d ln V of −0.18 eV and the stretched side −1.04, and neither counts as a result. The integral of the spin density's size, which is 0.33 μB per atom, changes by −0.23% when squeezed and by +0.21% when stretched, so d ln m/d ln V is 0.11. The net moment doesn't change.", "A small strain leads to a lower energy, so the structure may be unstable, and these results are for it with its symmetry kept.", "The remaining notes are on the crystal's structure and ground state.", "The crystal lies 15 meV per atom above another structure of this formula, one from the Materials Project in space group P6_3/m too but with its atoms arranged differently.", "The magnetic order is undecided, since the lowest states are too close to rank with confidence."]}, "run_times": {"this_property": ["r²SCAN+U relaxation in a fixed cell, 9 runs (42 atoms, 80 k-points, spin-polarised): from 2.8 min (3 steps) to 15 min (8 steps) on 16 vCPUs (Intel Xeon), summing to 77 min.", "r²SCAN+U single point with band energies, 3 runs (42 atoms, 80 k-points, bands at 43 k-points, spin-polarised): 2.5 to 5.0 min each on 16 vCPUs (Intel Xeon), summing to 11 min.", "Together these used 24 vCPU-hours."]}}